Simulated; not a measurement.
{"formula": "PbS", "space_group": "Fm-3m", "property": "Seebeck coefficient against doping and temperature", "of": {"carriers": "electrons"}, "method": {"name": "Boltzmann equation at a constant relaxation time, on HSE06's bands with spin–orbit coupling, as our own script fitted them to its levels and r²SCAN's", "program": "The DFT code and BoltzTraP2 26.3.1", "known_error": "In our tests on five undoped semimetals at 300 K, it had the wrong sign in two, and missed the measured coefficients by 8 to 79 μV/K, while it gave another, Fe₂VAl, a false gap of about 1 eV. In our tests on 16 doped crystals with gaps under 1 eV in r²SCAN, it missed 66 measured coefficients by 20 μV/K in the median, and nine in ten by under 70."}, "notes": ["BoltzTraP2 interpolated the bands from 94 k-points that symmetry leaves distinct, and misses further points near the edges by about 1 meV.", "The undoped values hang on the gap, and the coefficient above all on the assumption that electrons and holes have the same relaxation time. At 300 K they hold only for a perfect crystal, since a real one's defects can outnumber so few carriers.", "Each mass is that of one parabolic band with as many electrons and the same conductivity or Seebeck coefficient. Those are of the electrons alone, and count the undoped crystal's own among them.", "While one sign of carrier conducts, the coefficient depends on how the relaxation time changes with energy, and not on its length. The second set of values has scattering in proportion to the density of states, which in doped crystals missed measurements by more, nearly always falling short, and sometimes had the wrong sign.", "Doping only moves the Fermi level in the static crystal's bands, which is crude at 10²¹ per cm³. Phonon drag and polarons are left out, and whether the crystal can be so doped or so heated isn't calculated.", "The remaining notes are on the crystal's structure and ground state.", "The ground state's two gaps alone don't show whether spin–orbit coupling has inverted the bands.", "Without spin–orbit coupling, the gap in r²SCAN+rVV10 of a compound of Pb, Bi or Po can be far wider than the real one, as it is in PbTe and Bi₂Te₃.", "With spin–orbit coupling a gap in r²SCAN+rVV10 is usually too narrow, unless the bands are inverted, so it needn't be nearer the real one than the gap without."], "caution": "Some of these results are doubtful; see the notes after them.", "structure": {"cell": {"a": 5.941}, "sites": [["Pb", "4a", 0, 0, 0], ["S", "4b", 0.5, 0.5, 0.5]], "relaxed_in": "r²SCAN+rVV10", "starting_structure": "a measured one from the Crystallography Open Database"}, "values": {"net_doping_per_cm3": [1e+18, 1e+19, 1e+20, 1e+21], "seebeck_coefficient_microvolt_per_K": {"300 K": [-312, -142, -52, null], "600 K": [-217, -233, -102, null], "900 K": [-37, -222, -148, null]}, "seebeck_coefficient_with_scattering_by_density_of_states_microvolt_per_K": {"300 K": [-243, -81, -13, null], "600 K": [-162, -153, -35, null], "900 K": [-26, -142, -63, null]}, "conductivity_over_relaxation_time_1e18_per_ohm_m_s": {"300 K": [0.25, 2.3, 15, null], "600 K": [0.33, 1.9, 15, null], "900 K": [1.2, 2.0, 14, null]}, "undoped_seebeck_coefficient_microvolt_per_K": {"300 K": 13, "600 K": 7, "900 K": 4}, "undoped_seebeck_coefficient_with_scattering_by_density_of_states_microvolt_per_K": {"300 K": 22, "600 K": 10, "900 K": 1}, "undoped_conductivity_over_relaxation_time_1e18_per_ohm_m_s": {"300 K": 0.006, "600 K": 0.27, "900 K": 1.2}, "undoped_carriers_of_each_sign_per_cm3": {"300 K": 1.1e+16, "600 K": 6.4e+17, "900 K": 3.6e+18}, "fermi_level_above_the_conduction_band_bottom_eV": {"300 K": [-0.03, 0.05, 0.22, null], "600 K": [-0.11, 0.01, 0.2, null], "900 K": [-0.13, -0.05, 0.17, null]}, "conductivity_mass_in_electron_masses": {"300 K": [0.11, 0.12, 0.18, null], "600 K": [0.14, 0.15, 0.19, null], "900 K": [0.17, 0.17, 0.21, null]}, "seebeck_mass_in_electron_masses": {"300 K": [0.24, 0.26, 0.37, null], "600 K": [0.29, 0.3, 0.4, null], "900 K": [0.35, 0.36, 0.43, null]}, "highest_power_factor_over_relaxation_time_1e10_W_per_m_K2_s": {"300 K": 4.6, "600 K": 18, "900 K": 40}, "doping_at_that_power_factor_per_cm3": {"300 K": 1e+19, "600 K": 6e+20, "900 K": 7e+20}, "seebeck_coefficient_at_that_power_factor_microvolt_per_K": {"300 K": -127, "600 K": -54, "900 K": -78}, "with_a_coefficient_of_at_least_100_microvolt_per_K": {"highest_power_factor_over_relaxation_time_1e10_W_per_m_K2_s": {"600 K": 15, "900 K": 36}, "doping_at_that_power_factor_per_cm3": {"600 K": 1e+20, "900 K": 3e+20}, "seebeck_coefficient_at_that_power_factor_microvolt_per_K": {"600 K": -101, "900 K": -101}}, "gap_of_these_bands_eV": 0.29}, "ground_state": {"method": "r²SCAN+rVV10", "program": "dft", "energy_above_hull_meV_per_atom": 0, "magnetic_order": "none"}, "notes_on_the_results": {"notes": ["The bands are r²SCAN's, corrected by a fit to HSE06's own levels at 58 k-points. Near the edges the fit misses a point that is left out of it by about 1 meV, on average.", "The bands have a gap of 0.29 eV, against a gap of 0.13 eV in r²SCAN with spin–orbit coupling.", "Within 0.3 eV of their bottom, the conduction bands have minima at L (4 valleys). Valleys with a barrier of under 15 meV between them count as one.", "The undoped crystal's own electrons and holes change the coefficient by 10 μV/K or more up to 10¹⁸ per cm³ at 600 K and up to 10¹⁹ at 900 K, and the second set's often at heavier doping and lower temperature too. Those values hang on the gap, and on giving electrons and holes the same relaxation time.", "A null Seebeck coefficient at one doping is where the Fermi level would lie over 0.5 eV beyond the gap, which wasn't calculated.", "The highest power factor is sought among the dopings of 10¹⁷ to 10²¹ per cm³ that give the coefficient the carriers' own sign, and leave the Fermi level within 0.5 eV of the gap. At 600 and 900 K it is still rising at one of those limits. At 600 and 900 K its coefficient is under 100 μV/K in size, so the carriers' own conduction of heat would leave a poor thermoelectric."]}, "run_times": {"this_property": ["r²SCAN single point, 2 runs (2 atoms): 1 s (9×9×9 k-mesh) and 2 s (6×6×6 k-mesh) on 4 vCPUs (Intel Xeon).", "r²SCAN single point with band energies, 2 runs (2 atoms, 432 k-points): 1 s (bands at 12 k-points) and 5 s (bands at 97 k-points) on 4 vCPUs (Intel Xeon).", "r²SCAN+SOC single point with band energies, 6 runs (2 atoms, 7×7×7 k-mesh): from 4 s (bands at 4 k-points) to 9 s (bands at 35 k-points) on 4 vCPUs, summing to 38 s.", "Gaussian-process model of a hybrid's correction to the bands, 3 runs: 1 s each on 4 vCPUs (AMD EPYC), summing to 3 s.", "HSE06+SOC single point with band energies, 2 runs (2 atoms, 5×5×5 k-mesh, light settings): 2.0 min (bands at 20 k-points) and 2.3 min (bands at 28 k-points) on 16 vCPUs.", "BoltzTraP2, band interpolation and Boltzmann transport (2 atoms, 2 bands, 94 irreducible k-points): 10 s on 4 vCPUs (AMD EPYC).", "BoltzTraP2, band interpolation and search for valleys (2 atoms, 2 bands, 94 irreducible k-points): 12 s on 4 vCPUs (AMD EPYC).", "Together these used 74 vCPU-minutes."]}}